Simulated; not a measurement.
{"formula": "Cu2CdGeTe2Se2", "space_group": "Fmm2", "property": "quasiparticle band gap", "method": {"name": "G₀W₀ from HSE06 with the DFT code's correction for the incomplete basis, without phonons or spin–orbit coupling", "program": "The DFT code, with the basis correction from", "known_error": "In our tests on 40 compounds of Cu, G₀W₀ from HSE06 with the basis correction and the self-energy's diagonal alone missed 27 measured band gaps by 0.2 eV on average (by 5% in the median) and by 0.9 at worst, and was too wide in 20 and too narrow in 7. It lay from 0.15 eV above to 0.96 eV above the 13 measured optical gaps, which excitons can lower, and differed from them by 14% in the median. Spin–orbit coupling was included in 1 of those tests."}, "notes": ["Spin–orbit coupling on Te can narrow the gap by tenths of an eV or more where its p or d states form a band edge, above all a degenerate one.", "Coordinates of k are in the reciprocal axes of the conventional cell.", "The remaining notes are on the crystal's structure and ground state.", "r²SCAN+rVV10 puts Cu's and Ag's filled d levels too high, so such a compound's gap is typically 0.6 to 1.1 eV too narrow, and can close."], "caution": "Some of these results are doubtful; see the notes after them.", "structure": {"cell": {"a": 8.407, "b": 8.452, "c": 11.439}, "sites": [["Cu", "8b", 0.25, 0.25, 0], ["Cd", "4a", 0, 0, 0.2255], ["Ge", "4a", 0, 0, 0.732], ["Te", "8c", 0, 0.2381, 0.8752], ["Se", "8d", 0.2285, 0, 0.6016]], "relaxed_in": "r²SCAN+rVV10", "starting_structure": "a calculated one from the Open Quantum Materials Database"}, "values": {"band_gap_eV": 0.86, "gap_type": "direct, or nearly so", "valence_top_at": "Γ", "conduction_bottom_at": "Γ", "least_direct_gap_eV": 0.86, "numerical_error_eV": 0.25, "quasiparticle_weight_at_valence_top": 0.74, "quasiparticle_weight_at_conduction_bottom": 0.77, "gap_between_the_same_states_in_HSE06_eV": 0.62, "gap_between_the_same_states_with_bare_exchange_eV": 6.3, "band_gap_with_spin_orbit_eV": null}, "ground_state": {"method": "r²SCAN+rVV10", "program": "dft", "energy_above_hull_meV_per_atom": 30, "band_gap_eV": 0.0, "band_gap_with_spin_orbit_eV": 0.0, "magnetic_order": "none"}, "notes_on_the_results": {"notes": ["Other k-points, in another valley or along a flat band, lie so near an edge in energy that whether the gap is direct is too close to tell. Taken at face value, the conduction band is 0.04 eV higher at the zone-boundary point k = (1, 0, 0) than at Γ.", "On 64 k-points, with the screening and the empty bands cut off at 100 eV, G₀W₀'s gap is an unconverged 0.62 eV between the final edge states. Extrapolating the mesh, from 32 and 64 points, changes that by +0.06 eV. The DFT code's own correction for the incomplete basis, taken from two further runs on that finer mesh, one without it and one with it and with the program's own choice of bands and screening cutoff, changes it by +0.18 eV. The numerical error is about ±0.25 eV, mostly from the basis. The basis's share of that error isn't measured for this crystal, but is taken as 40% of the correction, and at least 0.25 eV.", "The compact d levels of Cu converge very slowly with the basis in GW, so where they form a band edge, the gap rests on the DFT code's correction for that basis, and may be off by a few tenths of an eV.", "Spin–orbit coupling leaves r²SCAN with little or no gap, so its effect isn't estimated.", "The gap with spin–orbit coupling isn't given. The coupling's effect is taken from r²SCAN's band edges, and without a hybrid the crystal has hardly any gap.", "As is usual, this G₀W₀ takes only the self-energy's diagonal, and linearises the quasiparticle equation. The weights Z are from the runs without the basis correction.", "The DFT code gives the quasiparticle levels and their correction for the basis, and our own scripts extrapolate them in k-points and interpolate them onto a denser mesh of k-points."]}, "run_times": {"this_property": ["G₀W₀@HSE06 quasiparticle energies with their ground state, 2 runs (8 atoms, 529 bands, 100 eV screening cutoff): 50 s (32 k-points) and 74 s (4×4×4 k-mesh) on 16 vCPUs.", "r²SCAN+rVV10 single point with band energies (8 atoms, 245 k-points, bands at 13 k-points): 37 s on 4 vCPUs (Intel Xeon).", "G₀W₀@HSE06 quasiparticle energies without the basis correction, with their ground state (8 atoms, 4×4×4 k-mesh, 529 bands, 100 eV screening cutoff): 3.5 min on 4 vCPUs (Intel Xeon).", "G₀W₀@HSE06 quasiparticle energies with the basis correction, with their ground state (8 atoms, 4×4×4 k-mesh, 343 bands, 100 eV screening cutoff): 3.5 min on 4 vCPUs (Intel Xeon).", "r²SCAN single point, 2 runs (8 atoms): 12 s (4×4×4 k-mesh) and 37 s (432 k-points) on 4 vCPUs (AMD EPYC).", "r²SCAN single point with band energies (8 atoms, 245 k-points, bands at 183 k-points): 16 s on 16 vCPUs (AMD EPYC).", "r²SCAN single point with band energies, 3 runs (8 atoms, 245 k-points): from 22 s (bands at 15 k-points) to 25 s (bands at 2 k-points) on 4 vCPUs (AMD EPYC), summing to 72 s.", "r²SCAN+SOC single point with band energies (8 atoms, 128 k-points, with a search for the band edges over many further k-points): 53 s on 16 vCPUs (Intel Xeon).", "Together these used 90 vCPU-minutes."]}}